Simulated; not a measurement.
{"formula": "RbLuP2O7", "space_group": "P2_1/c", "property": "orbital make-up of the electronic states", "method": {"name": "r²SCAN, with Löwdin's projections of the states", "program": "our DFT code", "known_error": "In our tests on 61 crystals, our DFT code and VASP agreed within 0.05 eV on a centre and 1 point on a share nine times in ten, but another choice of orbitals often changes a share by 10 to 60% of itself, and typically moves a centre by 0.1 eV, or by 0.3 for an early metal's d and 0.7 for a metal's p."}, "notes": ["Our DFT code projects the states on free atoms' orbitals, made orthogonal by Löwdin's method, and our own script averages over energy, so counts and shares are approximate.", "A shell's centre is the mean energy of the middle 80% of its filled states, over all its element's atoms, and its marks are the means around their 10% and 90% points. Its count includes its share of the bonds, so a formally empty shell has one too.", "What a shell has below the lowest energy that is counted, as in the 2s bands of N, O and F, is left out, so its count can be short.", "Energies are from the valence-band top, and states are counted down to −12 eV, or −17 for Rb 4p. A shell may have gaps between its marks, so its centre is a mean and needn't be a level. Weight in a distant band can pull a mark far out, and the centre too.", "The shares of the highest filled and the lowest empty state are means over any states that are degenerate with them. Those within 0.3 eV can differ, since a flatter band nearby can outweigh that state.", "The d shell of Lu is wide enough to take in part of the neighbours' states, so its weight in the filled states can be too high.", "r²SCAN puts Lu's filled 4f levels too high, so their centre is too shallow, and their share of the highest filled states can be too high.", "These states are calculated without spin–orbit coupling, which would split Lu 4f and Rb 4p.", "The remaining notes are on the crystal's structure and ground state.", "The gap in r²SCAN is typically 20 to 30% too narrow, by our tests."], "caution": "Some of these results are doubtful; see the notes after them.", "structure": {"cell": {"a": 7.693, "b": 10.798, "c": 8.637, "beta": 105.54}, "sites": [["Rb", "4e", 0.1868, 0.1792, 0.0594], ["Lu", "4e", 0.2345, 0.5977, 0.2542], ["P", "4e", 0.1305, 0.5997, 0.8199], ["P", "4e", 0.4361, 0.6371, 0.6878], ["O", "4e", 0.0075, 0.5015, 0.7205], ["O", "4e", 0.0777, 0.7285, 0.7514], ["O", "4e", 0.1421, 0.5917, 0.9961], ["O", "4e", 0.3301, 0.569, 0.803], ["O", "4e", 0.3287, 0.6094, 0.5172], ["O", "4e", 0.3779, 0.0786, 0.7681], ["O", "4e", 0.4485, 0.7263, 0.2314]], "relaxed_in": "r²SCAN", "starting_structure": "a calculated one from the Materials Project"}, "values": {"filled_shells": {"Rb 4p": {"electrons_per_atom": 6.0, "centre_eV": -8.53, "lower_mark_eV": -8.6, "upper_mark_eV": -8.4}, "Lu 5d": {"electrons_per_atom": 1.2, "centre_eV": -3.45, "lower_mark_eV": -6.5, "upper_mark_eV": -0.9}, "Lu 4f": {"electrons_per_atom": 14.0, "centre_eV": -1.29, "lower_mark_eV": -1.8, "upper_mark_eV": -0.8}, "P 3p": {"electrons_per_atom": 1.1, "centre_eV": -5.03, "lower_mark_eV": -8.2, "upper_mark_eV": -2.3}, "O 2p": {"electrons_per_atom": 5.0, "centre_eV": -2.63, "lower_mark_eV": -6.2, "upper_mark_eV": -0.4}}, "shares_within_0.3_eV_of_the_valence_band_top_percent": {"O 2p": 90, "Lu 4f": 8, "Lu 5d": 1, "the rest": 1}, "shares_within_0.3_eV_of_the_conduction_band_bottom_percent": {"O 2p": 2, "Lu 5d": 1, "the rest": 97}, "shares_of_the_highest_filled_state_percent": {"O 2p": 94, "Lu 4f": 5, "the rest": 1}, "shares_of_the_lowest_empty_state_percent": {"Lu 5d": 1, "O 2p": 1, "the rest": 98}}, "ground_state": {"method": "r²SCAN", "program": "our DFT code", "energy_above_hull_meV_per_atom": 0, "magnetic_order": "none"}, "notes_on_the_results": {"notes": ["The highest energy at which Rb 4p holds most of the states is −8.44 eV, and the next band begins 1.05 eV above that.", "The rest of the states lies in shells that aren't named, such as most elements' outer s, or in no orbital, as between the atoms. At the conduction-band bottom it is so large that the named shells are a poor description. Most metals' empty p shells aren't projected on, so their neighbours' counts and shares take in part of that weight."]}, "run_times": {"this_property": ["Our DFT code, r²SCAN single point with density of states (44 atoms, 36 k-points, 336-point k-mesh for the density of states): 2.5 min on 16 vCPUs (AMD EPYC)."]}}